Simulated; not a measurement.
{"formula": "Hf3TeCl7", "space_group": "Cm", "property": "electric field gradients and quadrupole couplings", "method": {"name": "r²SCAN+rVV10", "program": "dft", "known_error": "In our tests on 74 crystals, none a known magnet or with a U, 83 quadrupole couplings lay typically 10% from the measured ones, but small ones can be far off, and in four salts with nearly degenerate d orbitals Fe's Mössbauer splittings were mostly 1.6 to 3 times too large."}, "notes": ["The gradients are for atoms at rest. Vzz is the tensor's principal value of largest size. A coupling is the size of eQVzz/h, for the isotope's tabulated quadrupole moment Q (Stone, IAEA, INDC(NDS)-0833, 2021). A site's number counts its element's sites in the structure's order.", "Spin–orbit coupling is left out, which can move the gradients at and beside Hf and Te. In our tests it moved some heavy elements' by next to nothing, and Bi's in Bi₂Se₃ by over half.", "The gradients are those of the magnetic state, whose order, uneven filling of the orbitals or slight distortion can give a site a gradient or an asymmetry that the structure's symmetry forbids. Where it makes a site's atoms differ, the largest is given. An NQR line leaves out the hyperfine field of that order, which would split it.", "The remaining notes are on the crystal's structure and ground state.", "r²SCAN+rVV10 can choose the wrong magnetic order, or give one to a crystal that really has none."], "caution": "Some of these results are doubtful; see the notes after them.", "values": {"sites": {"Hf1": {"Vzz_1e21_V_per_m2": -12.7, "asymmetry": 0.81, "isotope": "177Hf", "quadrupole_coupling_size_MHz": 1034, "highest_NQR_line_MHz": 206}, "Hf2": {"Vzz_1e21_V_per_m2": -12.8, "asymmetry": 0.13, "isotope": "177Hf", "quadrupole_coupling_size_MHz": 1042, "highest_NQR_line_MHz": 223}, "Te": {"Vzz_1e21_V_per_m2": -7.74, "asymmetry": 0.7}, "Cl1": {"Vzz_1e21_V_per_m2": -5.67, "asymmetry": 0.29, "Vzz_axis": "at 87° to its shortest bond (to Hf)", "isotope": "35Cl", "quadrupole_coupling_size_MHz": 11.2, "highest_NQR_line_MHz": 5.68}, "Cl2": {"Vzz_1e21_V_per_m2": -6.6, "asymmetry": 0.97, "Vzz_axis": "at 88° to its shortest bond (to Hf)", "isotope": "35Cl", "quadrupole_coupling_size_MHz": 13.0, "highest_NQR_line_MHz": 7.47}, "Cl3": {"Vzz_1e21_V_per_m2": -3.94, "asymmetry": 0.01, "Vzz_axis": "at 56° to its shortest bond (to Hf)", "isotope": "35Cl", "quadrupole_coupling_size_MHz": 7.79, "highest_NQR_line_MHz": 3.9}, "Cl4": {"Vzz_1e21_V_per_m2": -6.87, "asymmetry": 0.04, "Vzz_axis": "at 82° to its shortest bond (to Hf)", "isotope": "35Cl", "quadrupole_coupling_size_MHz": 13.6, "highest_NQR_line_MHz": 6.79}, "Cl5": {"Vzz_1e21_V_per_m2": -6.69, "asymmetry": 0.83, "Vzz_axis": "at 84° to its shortest bond (to Hf)", "isotope": "35Cl", "quadrupole_coupling_size_MHz": 13.2, "highest_NQR_line_MHz": 7.33}}}, "structure": {"cell": {"a": 12.601, "b": 7.04, "c": 6.754, "beta": 93.63}, "sites": [["Hf", "2a", 0, 0, 0], ["Hf", "4b", 0.226, 0.2118, 0.0085], ["Te", "2a", 0.1279, 0, 0.6844], ["Cl", "2a", 0.3194, 0, 0.2605], ["Cl", "2a", 0.655, 0, 0.809], ["Cl", "2a", 0.8252, 0, 0.2186], ["Cl", "4b", 0.0716, 0.2595, 0.2201], ["Cl", "4b", 0.3909, 0.2437, 0.8172]], "relaxed_in": "r²SCAN+rVV10", "starting_structure": "a calculated one from the Alexandria database"}, "ground_state": {"method": "r²SCAN+rVV10", "program": "dft", "energy_above_hull_meV_per_atom": 32, "magnetic_order": "antiferromagnetic"}, "notes_on_the_results": {"notes": ["By Löwdin's projections, Cl2's p orbital along the axis of Vzz holds 1.88 electrons, and the two across it 1.77 each on average; Cl4's p orbital along the axis of Vzz holds 1.84 electrons, and the two across it 1.74 each on average; Cl5's p orbital along the axis of Vzz holds 1.86 electrons, and the two across it 1.76 each on average. These counts move charge from anions to cations, so they compare only between sites with like neighbours, and to about 0.03 electron. In our tests an imbalance of under 0.2 electron followed the gradient poorly.", "Where the asymmetry is near 1, Vzz's sign and axis say little.", "The remaining notes are on the crystal's structure and ground state.", "In r²SCAN+rVV10, a gap as narrow as this crystal's is often half the real one, or less."]}, "run_times": {"this_property": ["r²SCAN+rVV10 single point with electric field gradients (22 atoms, 72 k-points, spin-polarised): 81 s on 16 vCPUs (AMD EPYC).", "r²SCAN+rVV10 single point (22 atoms, 72 k-points, spin-polarised): 91 s on 16 vCPUs (AMD EPYC).", "Together these used 46 vCPU-minutes."]}}